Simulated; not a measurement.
{"formula": "NH4Li2Be2F7", "space_group": "Pnma", "property": "refractive index and optical absorption", "method": {"name": "r²SCAN by independent particles, moved to HSE06's gap, without excitons, local fields, phonons or spin–orbit coupling", "program": "dft", "known_error": "In our tests on 54 crystals with direct gaps over 1.2 eV, it missed the refractive index measured below the gap by 3% on average, while Abbe numbers were about a quarter too high, and absorption near the edge was often only half the measured."}, "notes": ["The onsets rest on HSE06's gap, which is too narrow in such halides, and leave out excitons, which lower a real edge and so take back part of that error. In our tests on five, that gap lay from 1.5 eV under the measured edge of absorption to 0.3 above it.", "The remaining notes are on the crystal's structure and ground state.", "The gap in r²SCAN is typically 20 to 30% too narrow, by our tests."], "structure": {"cell": {"a": 10.065, "b": 11.957, "c": 4.85}, "sites": [["Li", "8d", 0.1561, -0.0004, 0.1857], ["Be", "8d", 0.093, 0.1328, 0.6829], ["N", "4c", 0.3522, 0.25, 0.2377], ["H", "4c", 0.2506, 0.25, 0.2533], ["H", "4c", 0.3939, 0.25, 0.4303], ["H", "8d", 0.1165, 0.6814, 0.6302], ["F", "4c", 0.1487, 0.25, 0.7839], ["F", "8d", 0.0544, 0.6247, 0.2395], ["F", "8d", 0.1092, 0.1263, 0.3692], ["F", "8d", 0.1754, 0.0382, 0.8194]], "relaxed_in": "r²SCAN", "starting_structure": "a measured one from the Crystallography Open Database"}, "values": {"refractive_index_at_long_wavelengths": 1.35, "electronic_permittivity": 1.83, "refractive_index_at_589_nm": 1.36, "birefringence_at_long_wavelengths": 0.003, "birefringence_at_589_nm": 0.003, "abbe_number": 130, "onset_of_direct_absorption_at_1_per_μm_eV": 9.81, "onset_above_band_gap_eV": 0.2, "onset_of_direct_absorption_at_10_per_μm_eV": 10.36, "direct_absorption_at_589_nm_per_μm": 0, "efficiency_of_an_ideal_solar_cell_0.5_μm_thick_by_direct_absorption_percent": 0.0}, "ground_state": {"method": "r²SCAN", "program": "dft", "energy_above_hull_meV_per_atom": 0, "magnetic_order": "none"}, "notes_on_the_results": {"notes": ["Every transition is moved up by 1.46 eV, which makes the least direct gap 9.62 eV, as in HSE06. That is also its band gap.", "The transition across r²SCAN's least direct gap, at Γ, is forbidden or nearly so: its Kane energy 2|p|²/m is under 0.01 eV. The first transition at that point whose mean Kane energy is 1 eV or more lies 0.15 eV higher.", "Some polarisation reaches 1 per μm at 9.77 eV, and at 9.89 eV all of them do, a spread of 0.12 eV. By axis, it is first reached at 9.77 eV along a, 9.80 eV along b and 9.89 eV along c.", "Up to 17 eV, the mean ε₂, smoothed by 0.1 eV, has a peak of 1.4 at 13.9 eV."]}, "run_times": {"this_property": ["HSE06 single point with band energies (64 atoms, 8 k-points, bands at 5 k-points): 54 s on 16 vCPUs (AMD EPYC).", "r²SCAN single point with independent-particle optics, 2 runs (64 atoms, 36 k-points): 22 s (1 k-point for the optics, 123 empty bands) and 4.7 min (173 empty bands, k·p interpolation between the k-points) on 16 vCPUs (AMD EPYC).", "Together these used 95 vCPU-minutes."]}}